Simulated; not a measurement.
{"formula": "Rb2BiF6", "space_group": "P2_1/c", "property": "relaxed structure and formation energy", "method": {"name": "r²SCAN", "program": "dft", "known_error": "On oxides and halides in our tests, it missed measured formation enthalpies by 0.07 eV per atom and volumes by 1% on average. Its competing phases and elements may have used any of our builds. Put on one zero, their energies agreed within 0.13 meV per atom in nine of ten, but about one magnetic run in fifty ended in another state."}, "notes": ["A learned potential took the relaxation's first steps, and DFT finished it. No distortion of lower symmetry was looked for, except any that an order of spins or orbitals brings, so the crystal may be unstable against one.", "The values with spin–orbit coupling rest on a further run, with no atom moved and the spins started along c. All the others leave it out. In our tests on four compounds of Pb, formation energies lay 0.12 eV per atom below measured enthalpies on average without the coupling, and 0.03 below with it.", "Without spin–orbit coupling, which lowers free atoms of Tl, Pb, Bi and Po, the cohesive energy is too high.", "A label such as F1 counts that element's sites, in the structure's order.", "The formation energy is relative to bcc Rb, rhombohedral Bi and F₂ molecules.", "Our list of phases has no other structure of this formula, so none was compared.", "Its gap is called direct or indirect in the zone of the magnetic cell, which is twice as large as the crystal's primitive cell and folds its bands.", "r²SCAN can choose the wrong magnetic order, or give one to a crystal that really has none."], "caution": "Some of these results are doubtful; see the notes after them.", "structure": {"cell": {"a": 6.306, "b": 8.071, "c": 8.171, "beta": 118.14}, "sites": [["Rb", "4e", 0.3169, 0.0643, 0.6791], ["Bi", "2a", 0, 0, 0], ["F", "4e", 0.1272, 0.0415, 0.2892], ["F", "4e", 0.1905, 0.7293, 0.5644], ["F", "4e", 0.3172, 0.1208, 0.0264]], "relaxed_in": "r²SCAN", "before_relaxation": {"source": "a calculated one from the Alexandria database", "space_group": "P2_1/c", "cell": {"a": 6.8, "b": 8.3, "c": 8.074, "beta": 118.32}, "sites": [["Rb", "4e", 0.3257, 0.0397, 0.6912], ["Bi", "2a", 0, 0, 0], ["F", "4e", 0.0835, 0.035, 0.2919], ["F", "4e", 0.2258, 0.704, 0.5825], ["F", "4e", 0.2905, 0.1411, 0.0408]]}}, "values": {"formation_energy_eV_per_atom": -2.61, "energy_above_hull_meV_per_atom": 64, "cohesive_energy_eV_per_atom": 3.62, "band_gap_eV": 0.61, "gap_is_direct": false, "least_direct_gap_eV": 0.64, "density_g_per_cm3": 4.47, "volume_Å3_per_atom": 20.37, "magnetic_order": "antiferromagnetic", "kind_of_order_is_decided_in_this_method": true, "net_moment_μB_per_formula_unit": 0.0, "formation_energy_with_spin_orbit_eV_per_atom": -2.548, "band_gap_with_spin_orbit_eV": 0.61, "dimensions_of_bonding": 3, "is_polar": false, "nearest_neighbours_Å": {"Bi–F": 2.13, "Rb–F": 2.83}, "neighbours": {"Rb": "9 F at 2.83 to 3.50 Å [1 more F at 3.66 Å]", "Bi": "6 F (4 at 2.13 and 2 at 2.14 Å) [BiF₆ octahedron]", "F1": "1 Bi at 2.13 Å and 3 Rb (1 at 2.83, 1 at 3.05 and 1 at 3.50 Å)", "F2": "1 Bi at 2.13 Å and 3 Rb (1 at 2.85, 1 at 3.11 and 1 at 3.31 Å)", "F3": "1 Bi at 2.14 Å and 3 Rb (1 at 2.83, 1 at 2.85 and 1 at 2.87 Å)"}, "shortest_distances_of_other_pairs_Å": {"Rb–Rb": 3.82, "Rb–Bi": 3.88}, "lowest_mixture_of_other_formulas": [{"formula": "Rb3BiF8", "space_group": "P6_3mc", "share_of_atoms": 0.667, "formation_energy_eV_per_atom": -2.624, "structure_is_by_analogy": true}, {"formula": "RbBiF4", "space_group": "Pnma", "share_of_atoms": 0.333, "formation_energy_eV_per_atom": -2.774, "structure_is_by_analogy": true}], "energy_above_that_mixture_meV_per_atom": 64}, "notes_on_the_results": {"notes": ["The hull is built from a list of measured and predicted phases of these elements, in the same method. Most of those were relaxed by a learned potential and then loosely by DFT, which in a few left the potential's cell as it was. Unlike the crystal, the competing phases and elements weren't searched for opposed orders of spins that no one atom holds, which could lower some of them.", "Each spin is spread over several atoms or lies between them. The spin density's absolute value adds up to 1.11 μB per formula unit, and the moments within atomic spheres, without their signs, to 0.87. The state that counts as parallel spins has a net moment of 1.00 μB per formula unit.", "Spin–orbit coupling changes the gap by at most a third, and on average narrows the direct gaps by under a third of the least one, so the bands are taken not to be inverted by it. Its band edges weren't searched for again with spin–orbit coupling, so its gap with that may be too wide.", "Where a spin is spread over several atoms, as here, the gap in r²SCAN was typically about half of HSE06's in our tests.", "By the formula's charges, its Bi has a partly filled s shell, so in the real crystal those ions may split into two valences, and have no moments. In our tests the lowest forms of BaBiO₃, SrBiO₃ and BiO₂ had two Bi sites and no moments."]}, "run_times": {"relaxation_and_ground_state": ["The learned potential PET-MAD, first guess at the structure, which DFT may not use (18 atoms): 14 s on 4 vCPUs (Intel Xeon).", "r²SCAN single point, 3 runs (18 atoms): from 13 s (36 k-points, light settings) to 29 s (24 k-points, spin-polarised) on 4 vCPUs (Intel Xeon), summing to 66 s.", "r²SCAN single point, 7 runs: from 8 s (18 atoms, 40 k-points, spin-polarised, light settings) to 59 s (18 atoms, 240 k-points) on 16 vCPUs (Intel Xeon), summing to 2.2 min.", "r²SCAN relaxation (18 atoms, 48 k-points, spin-polarised, 7 steps): 26 s on 16 vCPUs (Intel Xeon).", "r²SCAN single point, 22 runs (spin-polarised): from 11 s (18 atoms, 20 k-points, light settings) to 5.6 min (36 atoms, 60 k-points) on 4 vCPUs (Intel Xeon), summing to 26 min.", "r²SCAN single point (36 atoms, 63 k-points, spin-polarised): 72 s on 16 vCPUs (Intel Xeon).", "r²SCAN single point with band energies, 2 runs (36 atoms, 60 k-points, spin-polarised): 69 s (bands at 76 k-points) and 3.8 min (bands at 37 k-points) on 16 vCPUs (Intel Xeon).", "r²SCAN single point with band energies (36 atoms, 18 k-points, bands at 14 k-points, spin-polarised): 99 s on 4 vCPUs (Intel Xeon).", "r²SCAN+SOC single point with band energies (36 atoms, 18 k-points, bands at 14 k-points): 11 min on 16 vCPUs (Intel Xeon).", "Together these used 7.1 vCPU-hours."]}}